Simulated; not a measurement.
{"formula": "In2CrF6", "space_group": "P-1", "property": "magnetic ground state among collinear orders", "method": {"name": "r²SCAN+U (U = 1 eV on Cr)", "program": "dft", "known_error": "On oxides and halides with a U in our tests, it told rightly whether a magnet has a net moment or is an antiferromagnet in 158 of 184, missed measured ordered moments by 0.3 μB on average, and gave an order to 10 of 11 that really have none. Its competing phases and elements may have used one too. Put on one zero, their energies agreed within 0.13 meV per atom in nine of ten, but about one magnetic run in fifty ended in another state."}, "notes": ["The moments are spins alone, and a site's is that within a sphere whose radius is about 0.4 of its atom's shortest bond.", "In our tests on five chlorides and bromides, the gap in r²SCAN with a U was up to 1.5 eV too narrow. We have tested no fluoride, whose gap may be several eV too narrow."], "caution": "Some of these results are doubtful; see the notes after them.", "values": {"magnetic_order": "antiferromagnetic", "kind_of_order_is_decided_in_this_method": true, "net_moment_μB_per_formula_unit": 0.0, "site_moments_μB": {"Cr": [3.07, -3.07]}, "list_of_orders": [{"order": "the ground state's order (spins opposed in half of the Cr–Cr pairs at 5.02 Å, all at 5.65 Å and none at 5.90 Å)", "energy_meV_per_magnetic_atom": -1.0}, {"order": "spins opposed in half of the Cr–Cr pairs at 5.02 Å, all at 5.65 Å and all at 5.90 Å", "energy_meV_per_magnetic_atom": -0.8}, {"order": "spins opposed in all of the Cr–Cr pairs at 5.02 Å, all at 5.65 Å and none at 5.90 Å", "energy_meV_per_magnetic_atom": -0.5}, {"order": "spins opposed in half of the Cr–Cr pairs at 5.02 Å, none at 5.65 Å and all at 5.90 Å", "energy_meV_per_magnetic_atom": -0.4}, {"order": "parallel spins", "energy_meV_per_magnetic_atom": 0}]}, "structure": {"cell": {"a": 5.016, "b": 5.027, "c": 5.645, "alpha": 74.39, "beta": 66.84, "gamma": 85.98}, "sites": [["In", "2i", 0.3915, 0.4189, 0.3446], ["Cr", "1a", 0, 0, 0], ["F", "2i", 0.042, 0.7626, 0.338], ["F", "2i", 0.2482, 0.3769, 0.0551], ["F", "2i", 0.3924, 0.9431, 0.7628]], "relaxed_in": "r²SCAN+U (U = 1 eV on Cr)", "starting_structure": "a calculated one from the Alexandria database"}, "ground_state": {"method": "r²SCAN+U", "program": "dft", "energy_above_hull_meV_per_atom": 32}, "notes_on_the_results": {"notes": ["By their coarse meshes of k-points, the list's energies can be several meV off.", "Spins are opposed in half of the Cr–Cr pairs at 5.02 Å and in all at 5.65 Å. The spins form alternating (101) layers, 4.3 Å apart.", "This is the lowest state found from eight collinear starts. The list's distances and energies, per Cr, are from rougher runs with fewer k-points, on the structure relaxed from parallel spins. With the full k-points, and relaxed only where that promised a gain, this state lies 1.0 meV per Cr below parallel spins. Relaxing this order promised next to no gain, so its structure is the one to which the parallel start relaxed. The list leaves out further states, from −0.4 up.", "The electrons with a U may settle in several states, and this is the lowest that a search found in this cell."]}}